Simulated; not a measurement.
{"series": "Permittivity and gap: anatase TiO₂ with 2 Ga for Ti in 8 formula units, made neutral, in the lowest arrangement found, stress-free", "what_changes": "what makes it neutral", "about": "These values are gathered from the members' own records, and the series may have further members that aren't given here. A pair of members is compared in the methods that have both. The methods disagree on it if two put it in opposite orders, each by more than any stated margin, and it's otherwise too close to tell if one is within that margin. Signs are counted likewise. A percentage is null where the mean size is within the margin. Agreement between methods doesn't show that they're right.", "quantities": [{"quantity": "1000 over the mean static permittivity", "methods_and_checks": ["DFT in VASP at 0 K, in small ordered cells, from structures that the learned potential PET-MAD proposed. Each functional has its own relaxations. A ferroelectric cell's permittivity is that of one frozen domain. So a dopant or strain that makes it more polar can lower it here, and yet raise it at room temperature, by bringing the Curie point nearer. No such permittivity has a check against measurements. Of the checks against measurements that bear on such cells, r²SCAN+rVV10 passed 1 and missed 3, as the members' records say. It missed the check of changes with doping and alloying. A doped cell is one arrangement in one shape of cell, either of which can decide the sign of a change."], "members": [{"member": "1 Mo for Ti", "note": "As the cell repeats, its added Ga and Mo atoms form endless sheets of sites under 4 Å apart. By formal charges, its ions' shifts give a polarisation in µC/cm² of 1.9 in r²SCAN+rVV10, 2.1 in PBEsol and 2 in the LDA.", "r²SCAN+rVV10": 28.6, "PBEsol": 26.7, "LDA": 31.5}, {"member": "1 O vacancy", "note": "Its own record lists a doubt.", "r²SCAN+rVV10": 47.6, "PBEsol": 37.7, "LDA": 47.8}, {"member": "1 W for Ti", "note": "As the cell repeats, its added Ga and W atoms form endless sheets of sites under 4 Å apart. By formal charges, its ions' shifts give a polarisation in µC/cm² of 2.1 in r²SCAN+rVV10, 2.3 in PBEsol and 2.2 in the LDA.", "r²SCAN+rVV10": 29.7, "PBEsol": 27.3, "LDA": 32.6}, {"member": "2 Cl for O", "note": "As the cell repeats, its added Ga atoms form endless sheets of sites under 4 Å apart. By formal charges, its ions' shifts give a polarisation in µC/cm² of 7.3 in r²SCAN+rVV10, 7.1 in PBEsol and 5.8 in the LDA. Its own record lists a doubt.", "r²SCAN+rVV10": 40.6, "PBEsol": 38.6, "LDA": 41.8}, {"member": "2 Sb for Ti", "note": "As the cell repeats, its added Sb and Ga atoms form endless rows of sites under 4 Å apart. By formal charges, its ions' shifts give a polarisation in µC/cm² of 2.3 in r²SCAN+rVV10, 1.8 in PBEsol and 1.8 in the LDA.", "r²SCAN+rVV10": 50.5, "PBEsol": 48.5, "LDA": 52.8}, {"member": "2 Ta for Ti", "note": "As the cell repeats, its added Ga and Ta atoms form endless sheets of sites under 4 Å apart.", "r²SCAN+rVV10": 33.1, "PBEsol": 30.9, "LDA": 35.5}, {"member": "2 interstitial H", "note": "As the cell repeats, its added Ga atoms form endless sheets of sites under 4 Å apart. By formal charges, its ions' shifts give a polarisation in µC/cm² of 1.4 in r²SCAN+rVV10, 2.4 in PBEsol and 3.2 in the LDA.", "r²SCAN+rVV10": 27.9, "PBEsol": 27.3, "LDA": 32.2}, {"member": "2 interstitial Li", "note": "As the cell repeats, its added Ga and Li atoms form endless rows of sites under 4 Å apart.", "r²SCAN+rVV10": 19.6, "PBEsol": 16.7, "LDA": 23.3}], "agreement": {"margin": 0.5, "all methods": {"on_each_member's_sign": {"agree": 8, "disagree": 0}, "on_each_pair's_order": {"agree": 25, "disagree": 2, "too_close_to_tell": 1}}, "PBEsol against r²SCAN+rVV10": {"on_each_member's_sign": {"agree": 8, "disagree": 0}, "on_each_pair's_order": {"agree": 25, "disagree": 2, "too_close_to_tell": 1}, "mean_difference": -2.99, "mean_absolute_difference_as_percent_of_the_mean_size": 8.6, "mean_absolute_difference_in_changes_between_members_as_percent_of_their_mean_size": 20.2}, "LDA against r²SCAN+rVV10": {"on_each_member's_sign": {"agree": 8, "disagree": 0}, "on_each_pair's_order": {"agree": 26, "disagree": 1, "too_close_to_tell": 1}, "mean_difference": 2.49, "mean_absolute_difference_as_percent_of_the_mean_size": 7.2, "mean_absolute_difference_in_changes_between_members_as_percent_of_their_mean_size": 12.3}}}, {"quantity": "the permittivity between fields of ±1 MV/cm along the most polarisable axis", "methods_and_checks": ["DFT in VASP at 0 K, in small ordered cells, from structures that the learned potential PET-MAD proposed. Each functional has its own relaxations. Of the checks against measurements that bear on such cells, r²SCAN+rVV10 passed none and missed 1, as the members' records say. A doped cell is one arrangement in one shape of cell, either of which can decide the sign of a change."], "members": [{"member": "1 Mo for Ti", "note": "As the cell repeats, its added Ga and Mo atoms form endless sheets of sites under 4 Å apart.", "r²SCAN+rVV10": 41.9, "PBEsol": 45.3, "LDA": 36.8}, {"member": "1 O vacancy", "note": "Its own record lists a doubt.", "r²SCAN+rVV10": 24.3, "PBEsol": 36.5, "LDA": 24.7}, {"member": "1 W for Ti", "note": "As the cell repeats, its added Ga and W atoms form endless sheets of sites under 4 Å apart.", "r²SCAN+rVV10": 41.2, "PBEsol": 45.2, "LDA": 36.0}, {"member": "2 Cl for O", "note": "As the cell repeats, its added Ga atoms form endless sheets of sites under 4 Å apart. Its own record lists a doubt.", "r²SCAN+rVV10": 30.0, "PBEsol": 31.6, "LDA": 29.0}, {"member": "2 Sb for Ti", "note": "As the cell repeats, its added Sb and Ga atoms form endless rows of sites under 4 Å apart.", "r²SCAN+rVV10": 20.4, "PBEsol": 21.8, "LDA": 19.9}, {"member": "2 Ta for Ti", "note": "As the cell repeats, its added Ga and Ta atoms form endless sheets of sites under 4 Å apart.", "r²SCAN+rVV10": 36.2, "PBEsol": 39.2, "LDA": 33.5}, {"member": "2 interstitial H", "note": "As the cell repeats, its added Ga atoms form endless sheets of sites under 4 Å apart.", "r²SCAN+rVV10": 44.2, "PBEsol": 44.8, "LDA": 37.6}, {"member": "2 interstitial Li", "note": "As the cell repeats, its added Ga and Li atoms form endless rows of sites under 4 Å apart.", "r²SCAN+rVV10": 76.6, "PBEsol": 87.4, "LDA": 60.8}], "agreement": {"margin": 1.8, "all methods": {"on_each_member's_sign": {"agree": 8, "disagree": 0}, "on_each_pair's_order": {"agree": 24, "disagree": 1, "too_close_to_tell": 3}}, "PBEsol against r²SCAN+rVV10": {"on_each_member's_sign": {"agree": 8, "disagree": 0}, "on_each_pair's_order": {"agree": 24, "disagree": 1, "too_close_to_tell": 3}, "mean_difference": 4.63, "mean_absolute_difference_as_percent_of_the_mean_size": 11.8, "mean_absolute_difference_in_changes_between_members_as_percent_of_their_mean_size": 25.4}, "LDA against r²SCAN+rVV10": {"on_each_member's_sign": {"agree": 8, "disagree": 0}, "on_each_pair's_order": {"agree": 25, "disagree": 0, "too_close_to_tell": 3}, "mean_difference": -4.56, "mean_absolute_difference_as_percent_of_the_mean_size": 11.8, "mean_absolute_difference_in_changes_between_members_as_percent_of_their_mean_size": 29.8}}}, {"quantity": "the gap, in eV", "methods_and_checks": ["DFT in VASP at 0 K, in small ordered cells, from structures that the learned potential PET-MAD proposed. Each functional has its own relaxations, but for the hybrids and any G₀W₀, which are on the r²SCAN+rVV10 structures. Of the checks against measurements that bear on such cells, HSE06 passed 1 and missed none, as the members' records say. A doped cell is one arrangement in one shape of cell, either of which can decide the sign of a change."], "members": [{"member": "1 Mo for Ti", "note": "As the cell repeats, its added Ga and Mo atoms form endless sheets of sites under 4 Å apart.", "r²SCAN+rVV10": 2.62, "PBEsol": 2.25, "LDA": 2.21, "HSE06": 3.66, "dielectric-dependent hybrid": 3.68}, {"member": "1 O vacancy", "note": "Its own record lists a doubt.", "r²SCAN+rVV10": 3.03, "PBEsol": 2.52, "LDA": 2.58, "HSE06": 4.24, "dielectric-dependent hybrid": 4.37}, {"member": "1 W for Ti", "note": "As the cell repeats, its added Ga and W atoms form endless sheets of sites under 4 Å apart.", "r²SCAN+rVV10": 2.62, "PBEsol": 2.24, "LDA": 2.2, "HSE06": 3.79, "dielectric-dependent hybrid": 3.8}, {"member": "2 Cl for O", "note": "As the cell repeats, its added Ga atoms form endless sheets of sites under 4 Å apart. Its own record lists a doubt.", "r²SCAN+rVV10": 2.57, "PBEsol": 2.18, "LDA": 2.12, "HSE06": 3.72, "dielectric-dependent hybrid": 3.83}, {"member": "2 Sb for Ti", "note": "As the cell repeats, its added Sb and Ga atoms form endless rows of sites under 4 Å apart.", "r²SCAN+rVV10": 3.22, "PBEsol": 2.75, "LDA": 2.77, "HSE06": 4.46, "dielectric-dependent hybrid": 4.67}, {"member": "2 Ta for Ti", "note": "As the cell repeats, its added Ga and Ta atoms form endless sheets of sites under 4 Å apart.", "r²SCAN+rVV10": 2.75, "PBEsol": 2.35, "LDA": 2.34, "HSE06": 3.9, "dielectric-dependent hybrid": 4.0}, {"member": "2 interstitial H", "note": "As the cell repeats, its added Ga atoms form endless sheets of sites under 4 Å apart.", "r²SCAN+rVV10": 2.53, "PBEsol": 2.15, "LDA": 2.15, "HSE06": 3.69, "dielectric-dependent hybrid": 3.68}, {"member": "2 interstitial Li", "note": "As the cell repeats, its added Ga and Li atoms form endless rows of sites under 4 Å apart.", "r²SCAN+rVV10": 2.47, "PBEsol": 2.1, "LDA": 2.07, "HSE06": 3.62, "dielectric-dependent hybrid": 3.63}], "agreement": {"margin": 0.02, "all methods": {"on_each_member's_sign": {"agree": 8, "disagree": 0}, "on_each_pair's_order": {"agree": 23, "disagree": 4, "too_close_to_tell": 1}}, "PBEsol against r²SCAN+rVV10": {"on_each_member's_sign": {"agree": 8, "disagree": 0}, "on_each_pair's_order": {"agree": 27, "disagree": 0, "too_close_to_tell": 1}, "mean_difference": -0.409, "mean_absolute_difference_as_percent_of_the_mean_size": 15.0, "mean_absolute_difference_in_changes_between_members_as_percent_of_their_mean_size": 18.7}, "LDA against r²SCAN+rVV10": {"on_each_member's_sign": {"agree": 8, "disagree": 0}, "on_each_pair's_order": {"agree": 26, "disagree": 1, "too_close_to_tell": 1}, "mean_difference": -0.421, "mean_absolute_difference_as_percent_of_the_mean_size": 15.5, "mean_absolute_difference_in_changes_between_members_as_percent_of_their_mean_size": 10.5}, "HSE06 against r²SCAN+rVV10": {"on_each_member's_sign": {"agree": 8, "disagree": 0}, "on_each_pair's_order": {"agree": 25, "disagree": 2, "too_close_to_tell": 1}, "mean_difference": 1.16, "mean_absolute_difference_as_percent_of_the_mean_size": 42.5, "mean_absolute_difference_in_changes_between_members_as_percent_of_their_mean_size": 21.4}, "dielectric-dependent hybrid against r²SCAN+rVV10": {"on_each_member's_sign": {"agree": 8, "disagree": 0}, "on_each_pair's_order": {"agree": 24, "disagree": 2, "too_close_to_tell": 2}, "mean_difference": 1.23, "mean_absolute_difference_as_percent_of_the_mean_size": 45.2, "mean_absolute_difference_in_changes_between_members_as_percent_of_their_mean_size": 48.9}}}]}